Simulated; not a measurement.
{"formula": "Ba3ZnB5O10(PO4)", "space_group": "Pmn2_1", "property": "phonon spectrum", "method": {"name": "harmonic phonons by finite displacements in r²SCAN", "program": "The DFT code for the forces and phonopy 4.13 for the interpolation, with our own scripts for the force constants and sums", "known_error": "In our tests of r²SCAN on insulators without moments, the highest optical frequency at Γ, without any longitudinal shift, was typically 1.3% from the measured one (91 crystals) and the entropy at 298 K 1.2% (62), with nine in ten within about 6 and 4%, but one soft polar mode was 30% too low."}, "notes": ["The force constants are from frozen waves at 8 distinct wavevectors, on a superlattice that is at least 14 Å across.", "The LO–TO splitting is from Born charges and ε∞ found by perturbation theory with r²SCAN.", "The optical frequencies at Γ are without the shift of the longitudinal modes.", "The sums over the modes are given whether or not the crystal survives to each temperature, and leave out anharmonicity and thermal expansion.", "An instability between the calculated wavevectors could be missed, as could a weak one to a uniform strain.", "The Debye temperature is that of a Debye spectrum with the same mean frequency, and can lie far from the usual one, which rests on the sound waves.", "The dispersion's lines are in the reciprocal axes of the conventional cell, and run from Γ up to the wave that doubles the primitive cell. A point with * is interpolated, which is least sure for the lowest branches, and can make a real mode imaginary. At ζ = 0 the longitudinal modes have their shift for that direction. Only the lowest and the highest modes are listed, and … stands for the rest.", "Wavevectors q are in the reciprocal axes of the conventional cell.", "The remaining notes are on the crystal's structure and ground state.", "The gap in r²SCAN is typically 20 to 30% too narrow, by our tests."], "structure": {"cell": {"a": 10.372, "b": 7.083, "c": 8.222}, "sites": [["Ba", "2a", 0, 0.0286, 0], ["Ba", "4b", 0.2305, 0.4357, 0.2133], ["Zn", "2a", 0, 0.2406, 0.6081], ["B", "2a", 0, 0.5927, 0.4352], ["B", "4b", 0.1224, 0.8989, 0.4503], ["B", "4b", 0.2377, 0.0523, 0.7006], ["P", "2a", 0, 0.5663, 0.9362], ["O", "2a", 0, 0.3895, 0.0456], ["O", "2a", 0, 0.4025, 0.4178], ["O", "2a", 0, 0.5208, 0.7536], ["O", "2a", 0, 0.9708, 0.5102], ["O", "4b", 0.1157, 0.689, 0.4334], ["O", "4b", 0.1231, 0.6812, 0.9762], ["O", "4b", 0.1538, 0.1898, 0.7386], ["O", "4b", 0.1538, 0.9878, 0.2929], ["O", "4b", 0.2276, 0.9303, 0.5688]], "relaxed_in": "r²SCAN", "starting_structure": "a calculated one from the Materials Project"}, "values": {"has_imaginary_modes": false, "highest_frequency_cm-1": 1462, "optical_frequencies_at_gamma_cm-1": [48, 59, 70, 70, 72, 78, 78, 84, 87, 89, 92, 95, 99, 100, 109, 110, 118, 119, 119, 130, 137, 140, 141, 149, 150, 150, 151, 154, 157, 163, 170, 171, 173, 181, 182, 185, 186, 189, 189, 204, 209, 209, 209, 210, 217, 217, 218, 231, 258, 274, 285, 290, 302, 302, 322, 332, 333, 344, 353, 363, 377, 392, 402, 402, 409, 421, 428, 428, 435, 451, 452, 460, 508, 523, 529, 530, 548, 550, 550, 563, 577, 578, 580, 582, 585, 621, 626, 638, 643, 661, 689, 703, 709, 709, 711, 717, 718, 728, 743, 745, 752, 781, 792, 854, 858, 886, 890, 897, 899, 902, 914, 926, 926, 979, 1005, 1007, 1009, 1010, 1015, 1028, 1033, 1040, 1057, 1057, 1072, 1085, 1093, 1121, 1129, 1213, 1225, 1247, 1303, 1325, 1343, 1360, 1371, 1390, 1404, 1421, 1439], "highest_longitudinal_frequency_at_gamma_cm-1": 1462, "frequencies_at_zone_boundary_cm-1": {"q = (0, 0, 1/2)": [40, 40, 61, 61, 71, 71, 75, 75, 83, 83, 85, 85, 89, 89, 100, 100, 101, 101, 112, 112, 120, 120, 126, 126, 135, 135, 150, 150, 152, 152, 164, 164, 172, 172, 181, 181, 181, 181, 191, 191, 193, 193, 207, 207, 209, 209, 217, 217, 229, 229, 248, 248, 249, 249, 281, 281, 318, 318, 334, 334, 356, 356, 373, 373, 393, 393, 401, 401, 422, 422, 439, 439, 452, 452, 490, 490, 534, 534, 549, 549, 552, 552, 554, 554, 572, 572, 583, 583, 634, 634, 648, 648, 679, 679, 695, 695, 710, 710, 717, 717, 732, 732, 749, 749, 798, 798, 868, 868, 876, 876, 899, 899, 926, 926, 936, 936, 990, 990, 1007, 1007, 1018, 1018, 1020, 1020, 1057, 1057, 1080, 1080, 1088, 1088, 1128, 1128, 1235, 1235, 1281, 1281, 1330, 1330, 1364, 1364, 1398, 1398, 1430, 1430], "q = (1/2, 0, 1/2)": [45, 45, 56, 56, 60, 60, 66, 66, 78, 78, 88, 88, 92, 92, 93, 93, 108, 108, 111, 111, 122, 122, 128, 128, 143, 143, 145, 145, 154, 154, 168, 168, 171, 171, 175, 175, 182, 182, 184, 184, 199, 199, 203, 203, 210, 210, 217, 217, 225, 225, 244, 244, 253, 253, 308, 308, 316, 316, 319, 319, 355, 355, 371, 371, 387, 387, 410, 410, 421, 421, 443, 443, 447, 447, 496, 496, 521, 521, 542, 542, 550, 550, 569, 569, 581, 581, 588, 588, 609, 609, 652, 652, 675, 675, 705, 705, 710, 710, 722, 722, 736, 736, 749, 749, 790, 790, 856, 856, 894, 894, 906, 906, 919, 919, 926, 926, 990, 990, 1008, 1008, 1017, 1017, 1022, 1022, 1051, 1051, 1073, 1073, 1099, 1099, 1125, 1125, 1239, 1239, 1270, 1270, 1337, 1337, 1363, 1363, 1409, 1409, 1426, 1426], "q = (1/2, 0, 0)": [47, 47, 51, 51, 56, 56, 77, 77, 84, 84, 87, 87, 92, 92, 96, 96, 102, 102, 111, 111, 123, 123, 130, 130, 139, 139, 145, 145, 148, 148, 157, 157, 167, 167, 178, 178, 184, 184, 186, 186, 197, 197, 204, 204, 210, 210, 212, 212, 225, 225, 239, 239, 286, 286, 295, 295, 320, 320, 328, 328, 350, 350, 369, 369, 392, 392, 410, 410, 424, 424, 439, 439, 445, 445, 488, 488, 524, 524, 544, 544, 550, 550, 572, 572, 579, 579, 580, 580, 620, 620, 647, 647, 680, 680, 704, 704, 711, 711, 719, 719, 730, 730, 752, 752, 789, 789, 864, 864, 878, 878, 900, 900, 915, 915, 926, 926, 999, 999, 1008, 1008, 1016, 1016, 1039, 1039, 1054, 1054, 1063, 1063, 1098, 1098, 1120, 1120, 1219, 1219, 1282, 1282, 1338, 1338, 1365, 1365, 1413, 1413, 1436, 1436], "q = (0, 1/2, 0)": [48, 50, 57, 60, 65, 66, 70, 81, 82, 85, 89, 91, 97, 97, 102, 104, 109, 110, 121, 122, 125, 126, 132, 132, 138, 148, 152, 154, 158, 158, 161, 165, 167, 171, 175, 176, 178, 180, 180, 191, 195, 196, 200, 204, 208, 208, 210, 218, 222, 225, 231, 260, 272, 278, 283, 306, 309, 325, 334, 345, 345, 350, 363, 377, 399, 399, 406, 406, 408, 421, 427, 439, 449, 451, 464, 507, 518, 523, 530, 543, 553, 557, 563, 575, 577, 579, 582, 582, 621, 624, 635, 643, 663, 690, 703, 706, 711, 711, 718, 719, 727, 742, 751, 756, 780, 793, 856, 863, 887, 891, 900, 901, 914, 918, 926, 926, 979, 1009, 1010, 1016, 1018, 1019, 1029, 1035, 1055, 1057, 1073, 1077, 1081, 1091, 1119, 1126, 1213, 1225, 1247, 1290, 1310, 1347, 1390, 1395, 1401, 1406, 1425, 1460], "q = (1/2, 1/2, 0)": [55, 55, 63, 63, 66, 66, 79, 79, 81, 81, 91, 91, 100, 100, 106, 106, 116, 116, 121, 121, 123, 123, 134, 134, 140, 140, 141, 141, 156, 156, 163, 163, 166, 166, 177, 177, 183, 183, 186, 186, 195, 195, 203, 203, 211, 211, 215, 215, 230, 230, 231, 231, 279, 279, 293, 293, 322, 322, 332, 332, 350, 350, 372, 372, 398, 398, 405, 405, 415, 415, 438, 438, 445, 445, 487, 487, 523, 523, 538, 538, 554, 554, 572, 572, 574, 574, 579, 579, 617, 617, 646, 646, 680, 680, 706, 706, 711, 711, 720, 720, 728, 728, 754, 754, 786, 786, 864, 864, 884, 884, 904, 904, 916, 916, 926, 926, 998, 998, 1015, 1015, 1018, 1018, 1024, 1024, 1052, 1052, 1078, 1078, 1097, 1097, 1115, 1115, 1219, 1219, 1262, 1262, 1335, 1335, 1387, 1387, 1416, 1416, 1437, 1437], "q = (0, 1/2, 1/2)": [56, 56, 60, 60, 79, 79, 80, 80, 89, 89, 91, 91, 98, 98, 99, 99, 112, 112, 120, 120, 129, 129, 135, 135, 140, 140, 152, 152, 158, 158, 163, 163, 169, 169, 175, 175, 182, 182, 182, 182, 196, 196, 205, 205, 208, 208, 225, 225, 231, 231, 236, 236, 244, 244, 284, 284, 322, 322, 340, 340, 354, 354, 371, 371, 398, 398, 402, 402, 412, 412, 439, 439, 448, 448, 488, 488, 528, 528, 548, 548, 553, 553, 554, 554, 571, 571, 581, 581, 631, 631, 646, 646, 679, 679, 694, 694, 711, 711, 717, 717, 733, 733, 750, 750, 797, 797, 875, 875, 876, 876, 899, 899, 925, 925, 927, 927, 990, 990, 1012, 1012, 1021, 1021, 1024, 1024, 1048, 1048, 1085, 1085, 1085, 1085, 1125, 1125, 1234, 1234, 1262, 1262, 1328, 1328, 1389, 1389, 1403, 1403, 1438, 1438], "q = (1/2, 1/2, 1/2)": [57, 57, 63, 63, 75, 75, 78, 78, 84, 84, 88, 88, 100, 100, 106, 106, 109, 109, 116, 116, 135, 135, 138, 138, 143, 143, 146, 146, 159, 159, 162, 162, 168, 168, 174, 174, 177, 177, 183, 183, 193, 193, 207, 207, 209, 209, 220, 220, 227, 227, 237, 237, 254, 254, 312, 312, 316, 316, 322, 322, 358, 358, 370, 370, 396, 396, 405, 405, 410, 410, 442, 442, 446, 446, 495, 495, 518, 518, 534, 534, 553, 553, 568, 568, 581, 581, 585, 585, 609, 609, 653, 653, 675, 675, 704, 704, 710, 710, 720, 720, 737, 737, 749, 749, 790, 790, 860, 860, 893, 893, 905, 905, 918, 918, 926, 926, 989, 989, 1011, 1011, 1019, 1019, 1027, 1027, 1042, 1042, 1080, 1080, 1099, 1099, 1120, 1120, 1238, 1238, 1256, 1256, 1331, 1331, 1384, 1384, 1421, 1421, 1426, 1426]}, "dispersion_cm-1": {"(ζ, 0, 0)": {"ζ = 0": [0, 0, 0, 48, 59, 70, 72, 72, 78, 78, 84, 87, 89, 93, 95, 99, 100, 109, "…", 1371, 1404, 1421, 1432, 1439], "ζ = 1/4*": [25, 31, 46, 50, 56, 65, 67, 74, 80, 80, 86, 90, 91, 91, 98, "…", 1369, 1407, 1419, 1433, 1438], "ζ = 1/2": [47, 47, 51, 51, 56, 56, 77, 77, 84, 84, 87, 87, 92, 92, 96, 96, 102, 102, 111, 111, 123, 123, 130, 130, 139, 139, 145, 145, 148, 148, "…", 1282, 1282, 1338, 1338, 1365, 1365, 1413, 1413, 1436, 1436]}, "(0, ζ, 0)": {"ζ = 0": [0, 0, 0, 48, 59, 70, 71, 73, 78, 78, 86, 87, 89, 92, 99, 99, 100, "…", 1390, 1394, 1404, 1421, 1462], "ζ = 1/4*": [28, 35, 53, 59, 61, 67, 69, 78, 78, 84, 86, 94, 95, 100, 100, "…", 1376, 1395, 1395, 1405, 1423, 1461], "ζ = 1/2": [48, 50, 57, 60, 65, 66, 70, 81, 82, 85, 89, 91, 97, 97, 102, "…", 1395, 1401, 1406, 1425, 1460]}, "(0, 0, ζ)": {"ζ = 0": [0, 0, 0, 48, 59, 71, 71, 72, 78, 78, 84, 89, 89, 92, 95, 99, 100, "…", 1371, 1390, 1404, 1423, 1439], "ζ = 1/4*": [24, 39, 44, 53, 60, 70, 71, 74, 80, 83, 84, 88, 90, 91, 93, "…", 1369, 1393, 1402, 1425, 1436], "ζ = 1/2": [40, 40, 61, 61, 71, 71, 75, 75, 83, 83, 85, 85, 89, 89, 100, 100, 101, 101, 112, 112, 120, 120, 126, 126, 135, 135, 150, 150, 152, 152, "…", 1281, 1281, 1330, 1330, 1364, 1364, 1398, 1398, 1430, 1430]}}, "density_of_states": {"bin_width_cm-1": 100, "percent_of_modes": [10, 19, 9, 7, 7, 9, 4, 8, 3, 5, 9, 1, 3, 3, 3]}, "mean_frequency_cm-1": 540, "mean_frequency_by_element_cm-1": {"Ba": 98, "Zn": 185, "B": 891, "P": 638, "O": 527}, "debye_temperature_of_the_mean_frequency_K": 1035, "widest_gap_cm-1": 82, "branch_groups": [{"branches": 64, "range_cm-1": [0, 381], "kinetic_energy_percent": {"O": 54, "Ba": 28}}, {"branches": 12, "range_cm-1": [387, 510], "kinetic_energy_percent": {"O": 88}}, {"branches": 12, "range_cm-1": [518, 588], "kinetic_energy_percent": {"O": 79, "P": 11}}, {"branches": 16, "range_cm-1": [609, 756], "kinetic_energy_percent": {"O": 60, "B": 40}}, {"branches": 2, "range_cm-1": [780, 800], "kinetic_energy_percent": {"O": 78, "B": 21}}, {"branches": 10, "range_cm-1": [854, 965], "kinetic_energy_percent": {"O": 56, "B": 44}}, {"branches": 14, "range_cm-1": [979, 1100], "kinetic_energy_percent": {"O": 58, "B": 24, "P": 18}}, {"branches": 2, "range_cm-1": [1114, 1131], "kinetic_energy_percent": {"O": 51, "B": 48}}, {"branches": 6, "range_cm-1": [1213, 1347], "kinetic_energy_percent": {"B": 72, "O": 28}}, {"branches": 6, "range_cm-1": [1360, 1462], "kinetic_energy_percent": {"B": 72, "O": 28}}], "zero_point_energy_meV_per_atom": 100.4, "vibrational_free_energy_meV_per_atom": {"50 K": 100, "100 K": 98, "200 K": 90, "298 K": 75, "600 K": 1, "1000 K": -147}, "vibrational_entropy_J_per_K_mol_atoms": {"50 K": 1.6, "100 K": 5.1, "200 K": 11.5, "298 K": 17.0, "600 K": 29.7, "1000 K": 41.0}, "isochoric_heat_capacity_J_per_K_mol_atoms": {"50 K": 3.2, "100 K": 7.0, "200 K": 11.9, "298 K": 15.3, "600 K": 20.9, "1000 K": 23.2}, "isochoric_specific_heat_at_298_K_J_per_g_K": 0.466, "mean_on_site_force_constant_N_per_m": {"Ba": 96, "Zn": 181, "B": 595, "P": 1011, "O": 370}, "rms_displacement_along_one_axis_at_298_K_Å": {"Ba": 0.094, "Zn": 0.086, "B": 0.078, "P": 0.076, "O": 0.094}, "rms_displacement_along_one_axis_at_0_K_Å": {"Ba": 0.038, "Zn": 0.043, "B": 0.052, "P": 0.042, "O": 0.058}, "rms_displacement_by_axis_at_298_K_Å": {"Ba": {"a": 0.087, "b": 0.098, "c": 0.096}, "Zn": {"a": 0.078, "b": 0.088, "c": 0.093}, "B": {"a": 0.073, "b": 0.081, "c": 0.078}, "P": {"a": 0.073, "b": 0.075, "c": 0.08}, "O": {"a": 0.088, "b": 0.095, "c": 0.097}}}, "ground_state": {"method": "r²SCAN", "program": "dft", "energy_above_hull_meV_per_atom": 0, "magnetic_order": "none"}, "notes_on_the_results": {"notes": ["The zone's boundary is listed only where a wave doubles the cell. The softest mode there has 71% of its kinetic energy on Ba and 17% on O, and moves the atoms mostly along b."]}, "run_times": {"this_property": ["r²SCAN single point, 347 runs: from 15 s (48 atoms, 32 k-points) to 98 s (96 atoms, 16 k-points) on 16 vCPUs, summing to 3.5 h.", "r²SCAN DFPT permittivity and Born charges with their ground state (48 atoms, 24 k-points, further k-points of its own for the field's response): 41 s on 16 vCPUs (AMD EPYC).", "phonopy, phonon spectrum and thermal properties from given force constants (48 atoms): 10 s on 4 vCPUs (AMD EPYC).", "phonopy, phonon density of states from given force constants (48 atoms): 3 s on 4 vCPUs (AMD EPYC).", "phonopy, phonon dispersion from given force constants (48 atoms): 2 s on 4 vCPUs (AMD EPYC).", "Together these used 56 vCPU-hours."]}}